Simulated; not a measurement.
{"formula": "Sb3O4Cl", "space_group": "P2/c", "property": "Bader charges", "method": {"name": "r²SCAN, with Bader's analysis of the density", "program": "our DFT code", "known_error": "In our tests on over 100 crystals, our DFT code's and VASP's mean charges of an element differed by 0.01 e in the median, and by about 0.3 e at most, in perchlorates, where our DFT code's match a calculation with all the electrons."}, "notes": ["Sites are numbered by element in the order of the structure's list, and are given only where an element's atoms differ by 0.05 e or more.", "A Bader charge is not an oxidation state: in a salt it's usually smaller, and in an alloy it also counts how the atoms share the space.", "Our own script averages the atoms' charges, and gives any maximum of the density on a bond between two like atoms of a non-metal or metalloid to those atoms.", "The values leave out spin–orbit coupling.", "The remaining notes are on the crystal's structure and ground state.", "The gap in r²SCAN is typically 20 to 30% too narrow, by our tests."], "values": {"mean_charges_e": {"Sb": 1.97, "O": -1.3, "Cl": -0.74}, "charges_of_unlike_sites_e": {"Sb1": 2.02, "Sb2": 1.95}, "mean_basin_volumes_Å3": {"Sb": 20.0, "O": 14.6, "Cl": 28.5}}, "structure": {"cell": {"a": 9.817, "b": 5.32, "c": 5.643, "beta": 95.22}, "sites": [["Sb", "2e", 0, 0.1796, 0.25], ["Sb", "4g", 0.2931, 0.2939, 0.6995], ["O", "4g", 0.1162, 0.0847, 0.6032], ["O", "4g", 0.2099, 0.4736, 0.9544], ["Cl", "2f", 0.5, 0.2979, 0.25]], "relaxed_in": "r²SCAN", "starting_structure": "a calculated one from the Materials Project"}, "ground_state": {"method": "r²SCAN", "program": "our DFT code", "energy_above_hull_meV_per_atom": 4, "magnetic_order": "none"}, "run_times": {"this_property": ["Our DFT code, r²SCAN single point with Bader charges (16 atoms, 144 k-points): 10 s on 16 vCPUs (AMD EPYC)."]}}